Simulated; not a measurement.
{"formula": "TaMnCoAl", "space_group": "F-43m", "property": "spin–orbit splittings at the band edges", "method": {"name": "r²SCAN with spin–orbit coupling", "program": "dft", "known_error": "In our tests on 11 semiconductors with no atom heavier than tellurium, r²SCAN's split-off energies were typically 5% under the measured ones (in Carrier and Wei, arXiv:cond-mat/0403409), while its gaps are usually too narrow, and its spin splittings have had only one test against measurement (Sakano et al., arXiv:1205.3005)."}, "notes": ["The bands, and so the gap, were made self-consistent with spin–orbit coupling, with no atom moved.", "The remaining notes are on the crystal's structure and ground state.", "r²SCAN puts the magnetic metals Cr, Fe and Co too low in energy beside many of their compounds, so one that has been made can seem unstable, most of all where that element is among its competing phases.", "In an intermetallic compound, boride, carbide or silicide of a transition metal, the gap in r²SCAN can be too wide as well as too narrow."], "caution": "Some of these results are doubtful; see the notes after them.", "values": {"r²SCAN_gap_without_the_coupling_eV": 0.45, "r²SCAN_gap_with_the_coupling_eV": 0.42, "valence_top_at": "Γ", "conduction_bottom_at": "X", "valence_split_off_energy_eV": 0.044, "valence_spin_splitting_meV": 0, "valence_spin_splitting_coefficient_α_eV_Å": "under 0.05", "conduction_spin_splitting_meV": 0, "conduction_spin_splitting_coefficient_α_eV_Å": 0.12}, "structure": {"cell": {"a": 5.898}, "sites": [["Ta", "4a", 0, 0, 0], ["Mn", "4c", 0.25, 0.25, 0.25], ["Co", "4d", 0.75, 0.75, 0.75], ["Al", "4b", 0.5, 0.5, 0.5]], "relaxed_in": "r²SCAN", "starting_structure": "a calculated one from the Open Quantum Materials Database"}, "ground_state": {"method": "r²SCAN", "program": "dft", "energy_above_hull_meV_per_atom": 59, "magnetic_order": "none"}, "notes_on_the_results": {"notes": ["r²SCAN's gap with the coupling, 0.42 eV, is well under HSE06's with spin–orbit coupling, 1.33, which can make the spin splittings many times too large.", "Without the coupling, the valence edge at Γ is a threefold level. With it, the edge there is twofold, counting spins, and a fourfold level lies 44 meV lower, which is the split-off energy. The coupling has the reverse of its sign in p orbitals, so papers often give this energy a minus sign.", "Without the coupling, the conduction edge isn't a threefold level that lies clear of the other bands, so it gets no split-off energy.", "Spins at the valence edge: the band's two branches lie within 1 meV of each other. Near Γ they have no splitting that is linear in k, or one with a coefficient under 0.05 eV Å.", "Spins at the conduction edge: the band's two branches lie within 1 meV of each other. Near X they part by 2αk, with a linear coefficient α of 0.12 eV Å across [1 0 0] and next to nothing along it. The spins turn the opposite way to k as k goes round the point, in Dresselhaus's pattern. Their component along any one axis makes up at most 50% of their squared length, with each direction of k weighted by its splitting squared. The points that are equivalent to it, or nearly, have other axes, and over them all the share is 33%. Rashba's pattern makes up 0% of the spins' squared length, with the same weights."]}, "run_times": {"this_property": ["r²SCAN+SOC single point with band energies (4 atoms, 7×7×7 k-mesh, with a search for the band edges over many further k-points): 10 s on 4 vCPUs (AMD EPYC)."]}}